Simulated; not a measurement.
{"formula": "CaCrF5", "space_group": "C2/c", "property": "electric field gradients and quadrupole couplings", "method": {"name": "r²SCAN+U (U = 1 eV on Cr)", "program": "dft", "known_error": "In our tests on 74 crystals, none a known magnet or with a U, 83 quadrupole couplings lay typically 10% from the measured ones, but small ones can be far off, and in four salts with nearly degenerate d orbitals Fe's Mössbauer splittings were mostly 1.6 to 3 times too large."}, "notes": ["The gradients are for atoms at rest. Vzz is the tensor's principal value of largest size. A coupling is the size of eQVzz/h, for the isotope's tabulated quadrupole moment Q (Stone, IAEA, INDC(NDS)-0833, 2021). A site's number counts its element's sites in the structure's order.", "The gradients are those of the magnetic state, whose order, uneven filling of the orbitals or slight distortion can give a site a gradient or an asymmetry that the structure's symmetry forbids. Where it makes a site's atoms differ, the largest is given. An NQR line leaves out the hyperfine field of that order, which would split it.", "The remaining notes are on the crystal's structure and ground state.", "In our tests on five chlorides and bromides, the gap in r²SCAN with a U was up to 1.5 eV too narrow. We have tested no fluoride, whose gap may be several eV too narrow.", "r²SCAN+U can choose the wrong magnetic order, or give one to a crystal that really has none."], "caution": "Some of these results are doubtful; see the notes after them.", "values": {"sites": {"Ca": {"Vzz_1e21_V_per_m2": -2.42, "asymmetry": 0.57, "Vzz_axis": "towards a neighbouring F", "isotope": "43Ca", "quadrupole_coupling_size_MHz": 2.39, "highest_NQR_line_MHz": 0.495}, "Cr": {"Vzz_1e21_V_per_m2": 5.21, "asymmetry": 0.96, "isotope": "53Cr", "quadrupole_coupling_size_MHz": 18.9, "highest_NQR_line_MHz": 10.8}, "F1": {"Vzz_1e21_V_per_m2": 11.1, "asymmetry": 0.54}, "F2": {"Vzz_1e21_V_per_m2": 7.87, "asymmetry": 0.59}, "F3": {"Vzz_1e21_V_per_m2": 9.53, "asymmetry": 0.05}}}, "structure": {"cell": {"a": 8.965, "b": 6.459, "c": 7.532, "beta": 114.9}, "sites": [["Ca", "4e", 0, 0.4554, 0.25], ["Cr", "4a", 0, 0, 0], ["F", "4e", 0, 0.0758, 0.25], ["F", "8f", 0.0119, 0.2933, 0.9708], ["F", "8f", 0.23, 0.0213, 0.6185]], "relaxed_in": "r²SCAN+U (U = 1 eV on Cr)", "starting_structure": "a measured one from the Crystallography Open Database"}, "ground_state": {"method": "r²SCAN+U", "program": "dft", "energy_above_hull_meV_per_atom": 7, "magnetic_order": "antiferromagnetic"}, "notes_on_the_results": {"notes": ["Where the asymmetry is near 1, Vzz's sign and axis say little."]}, "run_times": {"this_property": ["r²SCAN+U single point with electric field gradients (14 atoms, 245 k-points, spin-polarised): 16 s on 16 vCPUs (AMD EPYC)."]}}